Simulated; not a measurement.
{"formula": "K6MoP4", "space_group": "P6_3mc", "property": "orbital make-up of the electronic states", "method": {"name": "r²SCAN+rVV10, with Löwdin's projections of the states", "program": "our DFT code", "known_error": "In our tests on 61 crystals, our DFT code and VASP agreed within 0.05 eV on a centre and 1 point on a share nine times in ten, but another choice of orbitals often changes a share by 10 to 60% of itself, and typically moves a centre by 0.1 eV, or by 0.3 for an early metal's d and 0.7 for a metal's p."}, "notes": ["Our DFT code projects the states on free atoms' orbitals, made orthogonal by Löwdin's method, and our own script averages over energy, so counts and shares are approximate.", "A shell's centre is the mean energy of the middle 80% of its filled states, over all its element's atoms, and its marks are the means around their 10% and 90% points. Its count includes its share of the bonds, so a formally empty shell has one too.", "Energies are from the valence-band top, and states are counted down to −17 eV. A shell may have gaps between its marks, so its centre is a mean and needn't be a level. Weight in a distant band can pull a mark far out, and the centre too.", "The shares of the highest filled and the lowest empty state are means over any states that are degenerate with them. Those within 0.3 eV can differ, since a flatter band nearby can outweigh that state."], "caution": "Some of these results are doubtful; see the notes after them.", "values": {"filled_shells": {"K 3p": {"electrons_per_atom": 6.0, "centre_eV": -14.31, "lower_mark_eV": -14.6, "upper_mark_eV": -14.0}, "Mo 4d": {"electrons_per_atom": 5.1, "centre_eV": null, "lower_mark_eV": null, "upper_mark_eV": -2.1}, "P 3p": {"electrons_per_atom": 4.3, "centre_eV": -1.3, "lower_mark_eV": -2.4, "upper_mark_eV": -0.2}}, "shares_within_0.3_eV_of_the_valence_band_top_percent": {"P 3p": 92, "the rest": 7}, "shares_within_0.3_eV_of_the_conduction_band_bottom_percent": {"Mo 4d": 29, "P 3p": 13, "the rest": 58}, "shares_of_the_highest_filled_state_percent": {"P 3p": 96, "the rest": 4}, "shares_of_the_lowest_empty_state_percent": {"Mo 4d": 23, "P 3p": 4, "the rest": 73}}, "structure": {"cell": {"a": 9.984, "c": 7.897}, "sites": [["K", "6c", 0.1458, 0.8542, 0], ["K", "6c", 0.4683, 0.5317, 0.3151], ["Mo", "2b", "1/3", "2/3", 0.7065], ["P", "2b", "1/3", "2/3", 0.9976], ["P", "6c", 0.2058, 0.7942, 0.6137]], "relaxed_in": "r²SCAN+rVV10", "starting_structure": "a calculated one from the Alexandria database"}, "ground_state": {"method": "r²SCAN+rVV10", "program": "our DFT code", "energy_above_hull_meV_per_atom": 0, "magnetic_order": "none"}, "notes_on_the_results": {"notes": ["Part of Mo 4d lies far down, among the s bands, which pull its lower mark down to −5.5 eV, and can pull its centre too, which comes out at −2.30 eV, so neither is given as a value.", "The highest energy at which K 3p holds most of the states is −13.85 eV, and the next band begins 4.35 eV above that.", "The rest of the states lies in shells that aren't named, such as most elements' outer s, or in no orbital, as between the atoms. At the conduction-band bottom it is so large that the named shells are a poor description. Most metals' empty p shells aren't projected on, so their neighbours' counts and shares take in part of that weight.", "The remaining notes are on the crystal's structure and ground state.", "At its size, the gap in r²SCAN+rVV10 is typically 20 to 40% too narrow, by our tests, and can be under half the real one."]}, "run_times": {"this_property": ["Our DFT code, r²SCAN+rVV10 single point with density of states (22 atoms, 36 k-points, 7×7×7 k-mesh for the density of states): 1.8 min on 16 vCPUs (Intel Xeon)."]}}